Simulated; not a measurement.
{"formula": "Y", "space_group": "P6_3/mmc", "property": "phonon-limited electrical resistivity", "method": {"name": "An attempt at harmonic phonons and their coupling to each spin's electrons by linear response in PBEsol, without spin–orbit coupling", "program": "dft", "known_error": "It leaves out magnons and disorder of the spins, and in our tests it gave 0.24 to 0.79 times the measured resistivities of seven magnets that are ordered at 300 K, and Fe's current a polarisation of 21%, against 77% measured in a film (arXiv:2412.20531)."}, "notes": ["It's in PBEsol since the DFT code's linear response in r²SCAN doesn't take magnets.", "The remaining notes are on the crystal's structure and ground state.", "r²SCAN can give a metal moments that are too large, or that the real one lacks, and can choose the wrong order."], "caution": "The crystal's structure or ground state is in some doubt; see the notes after the results.", "values": {"resistivity_300K_microohm_cm": null}, "structure": {"cell": {"a": 3.641, "c": 5.879}, "sites": [["Y", "2c", "1/3", "2/3", 0.25]], "relaxed_in": "r²SCAN", "starting_structure": "a measured one from the Crystallography Open Database"}, "measured": ["The measured resistivity is 59.6 μΩ cm, at room temperature, on a polycrystal (quoted by Wikipedia).", "A measured resistivity includes scattering by defects, and in a magnet by spins."], "ground_state": {"method": "r²SCAN", "program": "dft", "energy_above_hull_meV_per_atom": 0, "magnetic_order": "ferromagnetic"}, "notes_on_the_results": {"notes": ["No value is given. PBEsol loses its moments, so the response would be of another state than the ground state's. Either state may be the real one.", "The remaining notes are on the crystal's structure and ground state.", "Learned potentials relaxed some other structures of this formula and put them higher, and DFT didn't calculate them, so one may still be lower."]}, "run_times": {"this_property": ["PBEsol single point (2 atoms, 196 k-points, spin-polarised): 5 s on 4 vCPUs (AMD EPYC).", "PBEsol relaxation, 3 runs (2 atoms): from 8 s (1,764 k-points, 5 steps) to 14 s (3,888 k-points, spin-polarised, 2 steps) on 4 vCPUs (AMD EPYC), summing to 33 s.", "Together these used 2.5 vCPU-minutes."]}}